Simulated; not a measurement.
{"formula": "Na2HTeSO5F3", "space_group": "P2_1/c", "property": "orbital make-up of the electronic states", "method": {"name": "r²SCAN, with Löwdin's projections of the states", "program": "our DFT code", "known_error": "In our tests on 61 crystals, our DFT code and VASP agreed within 0.05 eV on a centre and 1 point on a share nine times in ten, but another choice of orbitals often changes a share by 10 to 60% of itself, and typically moves a centre by 0.1 eV, or by 0.3 for an early metal's d and 0.7 for a metal's p."}, "notes": ["Our DFT code projects the states on free atoms' orbitals, made orthogonal by Löwdin's method, and our own script averages over energy, so counts and shares are approximate.", "A shell's centre is the mean energy of the middle 80% of its filled states, over all its element's atoms, and its marks are the means around their 10% and 90% points. Its count includes its share of the bonds, so a formally empty shell has one too.", "Energies are from the valence-band top, and states are counted down to −12 eV, or −17 for Te 5s. A shell may have gaps between its marks, so its centre is a mean and needn't be a level. Weight in a distant band can pull a mark far out, and the centre too.", "The shares of the highest filled and the lowest empty state are means over any states that are degenerate with them. Those within 0.3 eV can differ, since a flatter band nearby can outweigh that state.", "The rest of the states lies in shells that aren't named, such as most elements' outer s, or in no orbital, as between the atoms. Most metals' empty p shells aren't projected on, so their neighbours' counts and shares take in part of that weight.", "These states are calculated without spin–orbit coupling, which would split Te 5p.", "The remaining notes are on the crystal's structure and ground state.", "The gap in r²SCAN is typically 20 to 30% too narrow, by our tests."], "caution": "Some of these results are doubtful; see the notes after them.", "structure": {"cell": {"a": 8.102, "b": 7.584, "c": 10.657, "beta": 88.85}, "sites": [["Na", "4e", 0.0722, -0.018, 0.2468], ["Na", "4e", 0.268, 0.7036, 0.0275], ["H", "4e", 0.4398, 0.13, 0.0764], ["Te", "4e", 0.3994, 0.0583, 0.786], ["S", "4e", 0.1339, 0.2387, 0.4957], ["O", "4e", -0.0071, 0.1906, 0.9277], ["O", "4e", 0.1046, 0.2631, 0.1322], ["O", "4e", 0.1799, 0.0642, 0.4468], ["O", "4e", 0.2801, 0.1344, 0.9742], ["O", "4e", 0.4506, 0.644, 0.3853], ["F", "4e", 0.199, 0.5826, 0.258], ["F", "4e", 0.3554, 0.6, 0.6831], ["F", "4e", 0.477, 0.5644, 0.1351]], "relaxed_in": "r²SCAN", "starting_structure": "a calculated one from the Materials Project"}, "values": {"filled_shells": {"H 1s": {"electrons_per_atom": 0.3, "centre_eV": -6.93, "lower_mark_eV": -10.6, "upper_mark_eV": -4.2}, "Te 5s": {"electrons_per_atom": 1.6, "centre_eV": -8.48, "lower_mark_eV": -11.1, "upper_mark_eV": -0.9}, "Te 5p": {"electrons_per_atom": 1.7, "centre_eV": -5.16, "lower_mark_eV": -7.1, "upper_mark_eV": -1.3}, "S 3p": {"electrons_per_atom": 1.2, "centre_eV": -5.79, "lower_mark_eV": -6.9, "upper_mark_eV": -3.6}, "O 2p": {"electrons_per_atom": 4.9, "centre_eV": -2.81, "lower_mark_eV": -6.7, "upper_mark_eV": -0.2}, "F 2p": {"electrons_per_atom": 5.6, "centre_eV": -3.71, "lower_mark_eV": -5.9, "upper_mark_eV": -2.2}}, "shares_within_0.3_eV_of_the_valence_band_top_percent": {"O 2p": 92, "F 2p": 4, "Te 5s": 2, "Te 5p": 1, "the rest": 1}, "shares_within_0.3_eV_of_the_conduction_band_bottom_percent": {"Te 5p": 61, "O 2p": 13, "F 2p": 9, "S 3p": 1, "Te 5s": 1, "the rest": 16}, "shares_of_the_highest_filled_state_percent": {"O 2p": 83, "F 2p": 8, "Te 5s": 5, "Te 5p": 3, "the rest": 1}, "shares_of_the_lowest_empty_state_percent": {"Te 5p": 58, "O 2p": 12, "F 2p": 9, "S 3p": 1, "Te 5s": 1, "H 1s": 1, "the rest": 19}}, "ground_state": {"method": "r²SCAN", "program": "our DFT code", "energy_above_hull_meV_per_atom": 4, "magnetic_order": "none"}, "notes_on_the_results": {"notes": ["What a shell has below the lowest energy that is counted, as in the 2s bands of N, O and F, is left out, so its count can be short. That limit may run through a band here, so the marks and centres of H 1s may depend on it."]}, "run_times": {"this_property": ["Our DFT code, r²SCAN single point with density of states (52 atoms, 36 k-points, 336-point k-mesh for the density of states): 4.8 min on 16 vCPUs (AMD EPYC)."]}}